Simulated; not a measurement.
{"series": "Guests making the same hops into vacancies of amorphous TiSi: hop 1, between sites of Ti", "what_changes": "the guest", "about": "These values are gathered from the members' own records, and the series may have further members that aren't given here. A pair of members is compared in the methods that have both. The methods disagree on it if two put it in opposite orders, each by more than any stated margin, and it's otherwise too close to tell if one is within that margin. Signs are counted likewise. A percentage is null where the mean size is within the margin. Agreement between methods doesn't show that they're right.", "quantities": [{"quantity": "the energy of putting the guest on that site, against both elements, in eV", "methods_and_checks": ["Plane-wave PAW DFT, on paths that a learned potential proposed, in cells of 100 to 120 atoms that learned potentials quenched. The other methods are single points on them, and PBEsol's and RPBE's are scaled to their own volumes. This sort of host hasn't been checked. In metallic glasses, changes between guests in the main method's mean activation over the host's own atom missed those in measured activation energies of diffusion by 105% of their size. Sites differ, and one guest's barriers in one host scatter by a median 60% of their mean."], "members": [{"member": "Li", "r²SCAN": 0.94, "PBEsol": 0.99, "RPBE": 0.84}, {"member": "Be", "r²SCAN": 1.39, "PBEsol": 1.36, "RPBE": 1.25}, {"member": "B", "r²SCAN": 2.42, "PBEsol": 2.32, "RPBE": 2.23}, {"member": "Na", "r²SCAN": 2.23, "PBEsol": 2.41, "RPBE": 2.25}, {"member": "Mg", "r²SCAN": 1.26, "PBEsol": 1.25, "RPBE": 1.15}, {"member": "Al", "r²SCAN": 0.81, "PBEsol": 0.74, "RPBE": 0.69}, {"member": "Si", "r²SCAN": 1.13, "PBEsol": 0.78, "RPBE": 0.92}, {"member": "P", "r²SCAN": 0.09, "PBEsol": 0.01, "RPBE": 0.11}, {"member": "Cr"}, {"member": "Mn"}, {"member": "Co"}, {"member": "Ni"}, {"member": "Cu", "r²SCAN": 1.15, "PBEsol": 1.1, "RPBE": 0.97}, {"member": "Zn", "r²SCAN": 1.06, "PBEsol": 0.99, "RPBE": 0.94}, {"member": "Ga", "r²SCAN": 0.77, "PBEsol": 0.67, "RPBE": 0.71}, {"member": "Ge", "r²SCAN": 0.58, "PBEsol": 0.34, "RPBE": 0.45}, {"member": "Y", "r²SCAN": 0.77, "PBEsol": 0.64, "RPBE": 0.64}, {"member": "Zr", "r²SCAN": -0.07, "PBEsol": -0.12, "RPBE": -0.12}, {"member": "Nb", "r²SCAN": 0.18, "PBEsol": 0.2, "RPBE": 0.17}, {"member": "Mo", "r²SCAN": 0.74, "PBEsol": 0.71, "RPBE": 0.68}, {"member": "Ru", "r²SCAN": 0.51, "PBEsol": 0.62, "RPBE": 0.45}, {"member": "Rh", "r²SCAN": 0.06, "PBEsol": 0.12, "RPBE": -0.01}, {"member": "Pd", "r²SCAN": 0.46, "PBEsol": 0.36, "RPBE": 0.31}, {"member": "Ag", "r²SCAN": 1.71, "PBEsol": 1.52, "RPBE": 1.5}, {"member": "In", "r²SCAN": 1.66, "PBEsol": 1.59, "RPBE": 1.67}, {"member": "Sn", "r²SCAN": 1.45, "PBEsol": 1.41, "RPBE": 1.38}, {"member": "Sb", "r²SCAN": 1.57, "PBEsol": 1.42, "RPBE": 1.46}, {"member": "La", "r²SCAN": 1.72, "PBEsol": 1.55, "RPBE": 1.46}, {"member": "Hf", "r²SCAN": 0.06, "PBEsol": 0.02, "RPBE": 0.05}, {"member": "Ta", "r²SCAN": 0.37, "PBEsol": 0.37, "RPBE": 0.36}, {"member": "W", "r²SCAN": 1.14, "PBEsol": 1.07, "RPBE": 1.06}, {"member": "Re", "r²SCAN": 1.04, "PBEsol": 1.07, "RPBE": 1.0}, {"member": "Ir", "r²SCAN": 0.11, "PBEsol": 0.24, "RPBE": 0.08}, {"member": "Pt", "r²SCAN": 0.01, "PBEsol": 0.04, "RPBE": -0.07}, {"member": "Au", "r²SCAN": 1.16, "PBEsol": 1.01, "RPBE": 0.97}, {"member": "Bi", "r²SCAN": 2.4, "PBEsol": 2.21, "RPBE": 2.26}]}, {"quantity": "the guest's binding to the vacancy, positive where they attract, in eV", "methods_and_checks": ["Plane-wave PAW DFT, on paths that a learned potential proposed, in cells of 100 to 120 atoms that learned potentials quenched. The other methods are single points on them, and PBEsol's and RPBE's are scaled to their own volumes. This sort of host hasn't been checked. In metallic glasses, changes between guests in the main method's mean activation over the host's own atom missed those in measured activation energies of diffusion by 105% of their size. Sites differ, and one guest's barriers in one host scatter by a median 60% of their mean."], "members": [{"member": "Li", "r²SCAN": -0.09, "PBEsol": -0.1, "RPBE": -0.09}, {"member": "Be", "r²SCAN": -0.44, "PBEsol": -0.47, "RPBE": -0.42}, {"member": "B", "note": "Its record lists a doubt.", "r²SCAN": 0.77, "PBEsol": 0.76, "RPBE": 0.7}, {"member": "Na", "r²SCAN": 0.31, "PBEsol": 0.31, "RPBE": 0.32}, {"member": "Mg", "r²SCAN": 0.13, "PBEsol": 0.14, "RPBE": 0.14}, {"member": "Al", "r²SCAN": -0.26, "PBEsol": -0.23, "RPBE": -0.24}, {"member": "Si", "note": "Its record lists a doubt.", "r²SCAN": -0.24, "PBEsol": -0.26, "RPBE": -0.23}, {"member": "P", "note": "Its record lists a doubt.", "r²SCAN": -0.91, "PBEsol": -0.88, "RPBE": -0.82}, {"member": "Cr"}, {"member": "Mn"}, {"member": "Co"}, {"member": "Ni"}, {"member": "Cu", "r²SCAN": -0.4, "PBEsol": -0.4, "RPBE": -0.36}, {"member": "Zn", "note": "Its record lists a doubt.", "r²SCAN": -0.31, "PBEsol": -0.3, "RPBE": -0.25}, {"member": "Ga", "note": "Its record lists a doubt.", "r²SCAN": -0.45, "PBEsol": -0.39, "RPBE": -0.34}, {"member": "Ge", "note": "Its record lists a doubt.", "r²SCAN": -0.84, "PBEsol": -0.75, "RPBE": -0.73}, {"member": "Y", "r²SCAN": 0.58, "PBEsol": 0.52, "RPBE": 0.52}, {"member": "Zr", "r²SCAN": 0.22, "PBEsol": 0.19, "RPBE": 0.18}, {"member": "Nb", "r²SCAN": 0.03, "PBEsol": 0.01, "RPBE": 0.01}, {"member": "Mo", "r²SCAN": -0.05, "PBEsol": -0.04, "RPBE": -0.05}, {"member": "Ru", "r²SCAN": -0.21, "PBEsol": -0.09, "RPBE": -0.16}, {"member": "Rh", "r²SCAN": -0.24, "PBEsol": -0.15, "RPBE": -0.2}, {"member": "Pd", "note": "Its record lists a doubt.", "r²SCAN": -0.18, "PBEsol": -0.13, "RPBE": -0.12}, {"member": "Ag", "note": "Its record lists a doubt.", "r²SCAN": -0.05, "PBEsol": -0.05, "RPBE": -0.02}, {"member": "In", "r²SCAN": 0.11, "PBEsol": 0.11, "RPBE": 0.14}, {"member": "Sn", "r²SCAN": -0.19, "PBEsol": -0.07, "RPBE": -0.11}, {"member": "Sb", "note": "Its record lists a doubt.", "r²SCAN": 0.05, "PBEsol": 0.0, "RPBE": 0.0}, {"member": "La", "note": "Its record lists a doubt.", "r²SCAN": 0.83, "PBEsol": 0.74, "RPBE": 0.75}, {"member": "Hf", "r²SCAN": 0.14, "PBEsol": 0.12, "RPBE": 0.11}, {"member": "Ta", "r²SCAN": -0.04, "PBEsol": -0.04, "RPBE": -0.05}, {"member": "W", "r²SCAN": -0.08, "PBEsol": -0.06, "RPBE": -0.07}, {"member": "Re", "r²SCAN": -0.07, "PBEsol": -0.02, "RPBE": -0.06}, {"member": "Ir", "note": "Its record lists a doubt.", "r²SCAN": -0.28, "PBEsol": -0.18, "RPBE": -0.24}, {"member": "Pt", "note": "Its record lists a doubt.", "r²SCAN": -0.25, "PBEsol": -0.18, "RPBE": -0.22}, {"member": "Au", "note": "The pair falls from its start with hardly any barrier, so that is no resting place."}, {"member": "Bi", "r²SCAN": -0.21, "PBEsol": -0.11, "RPBE": -0.11}]}, {"quantity": "the hop's barrier, in eV", "methods_and_checks": ["Plane-wave PAW DFT, on paths that a learned potential proposed, in cells of 100 to 120 atoms that learned potentials quenched. The other methods are single points on them, and PBEsol's and RPBE's are scaled to their own volumes. This sort of host hasn't been checked. In metallic glasses, changes between guests in the main method's mean activation over the host's own atom missed those in measured activation energies of diffusion by 105% of their size. Sites differ, and one guest's barriers in one host scatter by a median 60% of their mean."], "members": [{"member": "Li", "r²SCAN": 0.1, "PBEsol": 0.15, "RPBE": 0.11}, {"member": "Be", "r²SCAN": 0.19, "PBEsol": 0.15, "RPBE": 0.18}, {"member": "B", "note": "Its record lists a doubt.", "r²SCAN": 0.68, "PBEsol": 0.68, "RPBE": 0.66}, {"member": "Na", "r²SCAN": 0.2, "PBEsol": 0.23, "RPBE": 0.18}, {"member": "Mg", "r²SCAN": 0.27, "PBEsol": 0.3, "RPBE": 0.25}, {"member": "Al", "r²SCAN": 0.25, "PBEsol": 0.29, "RPBE": 0.23}, {"member": "Si", "note": "Its record lists a doubt.", "r²SCAN": 0.38, "PBEsol": 0.36, "RPBE": 0.36}, {"member": "P", "note": "Its record lists a doubt.", "r²SCAN": 0.13, "PBEsol": 0.01, "RPBE": 0.11}, {"member": "Ti", "r²SCAN": 0.79, "PBEsol": 0.83, "RPBE": 0.7}, {"member": "Cr"}, {"member": "Mn"}, {"member": "Co"}, {"member": "Ni"}, {"member": "Cu", "r²SCAN": 0.13, "PBEsol": 0.17, "RPBE": 0.1}, {"member": "Zn", "note": "Its record lists a doubt.", "r²SCAN": 0.13, "PBEsol": 0.21, "RPBE": 0.14}, {"member": "Ga", "note": "Its record lists a doubt.", "r²SCAN": 0.11, "PBEsol": 0.16, "RPBE": 0.12}, {"member": "Ge", "note": "Its record lists a doubt.", "r²SCAN": 0.34, "PBEsol": 0.33, "RPBE": 0.31}, {"member": "Y", "r²SCAN": 0.45, "PBEsol": 0.47, "RPBE": 0.38}, {"member": "Zr", "r²SCAN": 0.85, "PBEsol": 0.87, "RPBE": 0.75}, {"member": "Nb", "r²SCAN": 1.23, "PBEsol": 1.24, "RPBE": 1.1}, {"member": "Mo", "r²SCAN": 1.3, "PBEsol": 1.36, "RPBE": 1.18}, {"member": "Ru", "r²SCAN": 0.69, "PBEsol": 0.82, "RPBE": 0.64}, {"member": "Rh", "r²SCAN": 0.35, "PBEsol": 0.44, "RPBE": 0.33}, {"member": "Pd", "note": "Its record lists a doubt.", "r²SCAN": 0.12, "PBEsol": 0.21, "RPBE": 0.12}, {"member": "Ag", "note": "Its record lists a doubt.", "r²SCAN": 0.09, "PBEsol": 0.17, "RPBE": 0.1}, {"member": "In", "r²SCAN": 0.4, "PBEsol": 0.44, "RPBE": 0.38}, {"member": "Sn", "r²SCAN": 0.45, "PBEsol": 0.43, "RPBE": 0.41}, {"member": "Sb", "note": "Its record lists a doubt.", "r²SCAN": 0.85, "PBEsol": 0.6, "RPBE": 0.63}, {"member": "La", "note": "Its record lists a doubt.", "r²SCAN": 0.11, "PBEsol": 0.16, "RPBE": 0.12}, {"member": "Hf", "r²SCAN": 0.88, "PBEsol": 0.9, "RPBE": 0.77}, {"member": "Ta", "r²SCAN": 1.3, "PBEsol": 1.3, "RPBE": 1.17}, {"member": "W", "r²SCAN": 1.49, "PBEsol": 1.52, "RPBE": 1.36}, {"member": "Re", "r²SCAN": 1.36, "PBEsol": 1.43, "RPBE": 1.25}, {"member": "Ir", "note": "Its record lists a doubt.", "r²SCAN": 0.53, "PBEsol": 0.62, "RPBE": 0.49}, {"member": "Pt", "note": "Its record lists a doubt.", "r²SCAN": 0.19, "PBEsol": 0.3, "RPBE": 0.17}, {"member": "Au", "note": "The guest hardly rests at its start, as its path rises by under 0.05 eV, on the band or in the single points."}, {"member": "Bi", "r²SCAN": 0.49, "PBEsol": 0.5, "RPBE": 0.43}]}, {"quantity": "the energy of forming the vacancy beside the guest and making the hop, over that for the host's own atom, in eV", "methods_and_checks": ["Plane-wave PAW DFT, on paths that a learned potential proposed, in cells of 100 to 120 atoms that learned potentials quenched. The other methods are single points on them, and PBEsol's and RPBE's are scaled to their own volumes. This sort of host hasn't been checked. In metallic glasses, changes between guests in the main method's mean activation over the host's own atom missed those in measured activation energies of diffusion by 105% of their size. Sites differ, and one guest's barriers in one host scatter by a median 60% of their mean."], "members": [{"member": "Li", "r²SCAN": -0.6, "PBEsol": -0.57, "RPBE": -0.5}, {"member": "Be", "r²SCAN": -0.16, "PBEsol": -0.2, "RPBE": -0.11}, {"member": "B", "note": "Its record lists a doubt.", "r²SCAN": -0.88, "PBEsol": -0.91, "RPBE": -0.74}, {"member": "Na", "r²SCAN": -0.9, "PBEsol": -0.91, "RPBE": -0.84}, {"member": "Mg", "r²SCAN": -0.65, "PBEsol": -0.66, "RPBE": -0.59}, {"member": "Al", "r²SCAN": -0.28, "PBEsol": -0.31, "RPBE": -0.23}, {"member": "Si", "note": "Its record lists a doubt.", "r²SCAN": -0.17, "PBEsol": -0.2, "RPBE": -0.12}, {"member": "P", "note": "Its record lists a doubt.", "r²SCAN": 0.25, "PBEsol": 0.07, "RPBE": 0.23}, {"member": "Cr"}, {"member": "Mn"}, {"member": "Co"}, {"member": "Ni"}, {"member": "Cu", "r²SCAN": -0.26, "PBEsol": -0.26, "RPBE": -0.24}, {"member": "Zn", "note": "Its record lists a doubt.", "r²SCAN": -0.35, "PBEsol": -0.32, "RPBE": -0.32}, {"member": "Ga", "note": "Its record lists a doubt.", "r²SCAN": -0.23, "PBEsol": -0.28, "RPBE": -0.24}, {"member": "Ge", "note": "Its record lists a doubt.", "r²SCAN": 0.38, "PBEsol": 0.25, "RPBE": 0.34}, {"member": "Y", "r²SCAN": -0.93, "PBEsol": -0.88, "RPBE": -0.85}, {"member": "Zr", "r²SCAN": -0.16, "PBEsol": -0.14, "RPBE": -0.13}, {"member": "Nb", "r²SCAN": 0.41, "PBEsol": 0.4, "RPBE": 0.39}, {"member": "Mo", "r²SCAN": 0.56, "PBEsol": 0.58, "RPBE": 0.53}, {"member": "Ru", "r²SCAN": 0.11, "PBEsol": 0.07, "RPBE": 0.1}, {"member": "Rh", "r²SCAN": -0.2, "PBEsol": -0.23, "RPBE": -0.17}, {"member": "Pd", "note": "Its record lists a doubt.", "r²SCAN": -0.5, "PBEsol": -0.49, "RPBE": -0.46}, {"member": "Ag", "note": "Its record lists a doubt.", "r²SCAN": -0.65, "PBEsol": -0.6, "RPBE": -0.58}, {"member": "In", "r²SCAN": -0.5, "PBEsol": -0.5, "RPBE": -0.46}, {"member": "Sn", "r²SCAN": -0.15, "PBEsol": -0.33, "RPBE": -0.19}, {"member": "Sb", "note": "Its record lists a doubt.", "r²SCAN": 0.01, "PBEsol": -0.23, "RPBE": -0.07}, {"member": "La", "note": "Its record lists a doubt.", "r²SCAN": -1.51, "PBEsol": -1.41, "RPBE": -1.34}, {"member": "Hf", "r²SCAN": -0.04, "PBEsol": -0.04, "RPBE": -0.05}, {"member": "Ta", "r²SCAN": 0.55, "PBEsol": 0.51, "RPBE": 0.51}, {"member": "W", "r²SCAN": 0.78, "PBEsol": 0.76, "RPBE": 0.72}, {"member": "Re", "r²SCAN": 0.64, "PBEsol": 0.63, "RPBE": 0.61}, {"member": "Ir", "note": "Its record lists a doubt.", "r²SCAN": 0.02, "PBEsol": -0.03, "RPBE": 0.03}, {"member": "Pt", "note": "Its record lists a doubt.", "r²SCAN": -0.35, "PBEsol": -0.35, "RPBE": -0.31}, {"member": "Au", "note": "The guest hardly rests at its start, as its path rises by under 0.05 eV, on the band or in the single points."}, {"member": "Bi", "r²SCAN": -0.1, "PBEsol": -0.22, "RPBE": -0.17}]}]}